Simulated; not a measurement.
{"formula": "Sr2CoGaN", "space_group": "P4/mmm", "property": "Bader charges", "method": {"name": "r²SCAN, with Bader's analysis of the density", "program": "our DFT code", "known_error": "In our tests on over 100 crystals, our DFT code's and VASP's mean charges of an element differed by 0.01 e in the median, and by about 0.3 e at most, in perchlorates, where our DFT code's match a calculation with all the electrons."}, "notes": ["A Bader charge is not an oxidation state: in a salt it's usually smaller, and in an alloy it also counts how the atoms share the space.", "Our own script averages the atoms' charges, and gives any maximum of the density on a bond between two like atoms of a non-metal or metalloid to those atoms.", "Electrons between the atoms, as in an electride, count as an atom's unless the density has a maximum there.", "The remaining notes are on the crystal's structure and ground state.", "r²SCAN can give a metal moments that are too large, or that the real one lacks, and can choose the wrong order.", "r²SCAN puts the magnetic metals Cr, Fe and Co too low in energy beside many of their compounds, so this crystal's energy above the hull may be too high."], "structure": {"cell": {"a": 5.514, "c": 3.57}, "sites": [["Sr", "2e", 0, 0.5, 0.5], ["Co", "1a", 0, 0, 0], ["Ga", "1c", 0.5, 0.5, 0], ["N", "1b", 0, 0, 0.5]], "relaxed_in": "r²SCAN", "starting_structure": "a calculated one from the Alexandria database"}, "values": {"mean_charges_e": {"Sr": 1.31, "Co": 0.18, "Ga": -1.26, "N": -1.55}, "mean_basin_volumes_Å3": {"Sr": 19.4, "Co": 19.4, "Ga": 35.2, "N": 15.2}}, "ground_state": {"method": "r²SCAN", "program": "our DFT code", "energy_above_hull_meV_per_atom": 116, "magnetic_order": "antiferromagnetic"}, "run_times": {"this_property": ["Our DFT code, r²SCAN single point with Bader charges (10 atoms, 392 k-points, spin-polarised): 2.4 min on 4 vCPUs (Intel Xeon)."]}}